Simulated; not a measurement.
{"material": "amorphous SiO₂/largely crystalline HfO₂ with an oxide layer of 75% Tl and 25% Ti", "family": "dipole layers between amorphous silica and largely crystalline hafnia", "design": {"dopant": "Tl", "codopant": "Ti", "share": 25}, "added_cations_1e14_per_cm2": {"Ti": 1.81, "Tl": 5.44}, "method": "Learned potentials made this structure. NEP89 quenched the two films, and PET-MAD relaxed them, and then, with every mass set to 25 u, melted the middle of the stack at 5000 K, held it at 3200 K for 4.5 ps, cooled it to 1400 K in 9 ps and then to 100 K, and relaxed it. r²SCAN at 500 eV (PAW, Γ point, dipole correction) then relaxed it for up to 12 steps, towards 0.12 eV/Å. Atoms tagged 0 stayed where the potentials put them, and those tagged 2 moved as one body. The undoped stacks' and crystalline oxides' values were calculated beforehand in the DFT code, with the same PAW files. A threshold shift is the vacuum step of a blank, which is the same stack with a layer of HfO₂, less this stack's.", "check_against_measurements": "This method missed its check: for six elements, differences between mean shifts were 0.32 V off, where 0.25 was allowed and predicting no change gives 0.44. That supports a large change's direction, and not its size. The other quantities are unchecked. Measured with Ti alone, in other stacks: about +0.25 V for 1 nm of its oxide (Maeng et al., Applied Physics Letters 96, 082905, 2010). No measured shift was compared for Tl.", "limits": "There is no silicon channel, gate metal or fixed charge, and the layer was put at the interface by hand. The potentials have no explicit long-range electrostatics. PET-MAD's energies favour large dipoles more than r²SCAN's do, so it probably exaggerates differences between layers. The slab's free faces can set its gap. The melt's height is fixed by an assumed volume for each oxide, which the added thickness mostly repeats.", "note": "This is one small glass. Its step scatters from glass to glass by 0.6 to 1.2 V, depending on the layer, so only the mean of many is a prediction. A state's shares are as the DFT code divides it among the atoms, and another division would give other shares.", "zero_of_the_shifts": "The blank only adds HfO₂ to HfO₂, which should shift nothing, yet its vacuum step lies 0.26 ± 0.05 V from that of the stack with no layer, for an unknown cause. So the zero of these shifts is unsure by about that much, and those from the blank were mostly more negative than the measured ones.", "threshold_shift_of_all_cells_V": {"mean": -0.962, "standard_error": 0.072, "cells": 125, "mean_from_the_stack_with_no_layer": -0.69}, "r2SCAN": {"vacuum_step_hafnia_less_silica_eV": -0.966, "slab_gap_eV": 3.179, "highest_filled_state_shares": {"O": 0.54, "Si": 0.01, "Hf": 0.03, "Tl": 0.42, "Ti": 0.0}, "lowest_empty_state_shares": {"O": 0.23, "Si": 0.0, "Hf": 0.1, "Tl": 0.0, "Ti": 0.67}, "threshold_shift_V": -0.626, "largest_force_left_eV_per_angstrom": 0.07, "dopants": {"Ti": {"effective_coordination_number": 4.11, "oxygen_bond_angstrom": 1.855, "share_of_its_oxygens_on_Si": 0.11, "share_of_its_oxygens_on_Hf": 0.89}, "Tl": {"effective_coordination_number": 2.56, "oxygen_bond_angstrom": 2.496, "share_of_its_oxygens_on_Si": 0.25, "share_of_its_oxygens_on_Hf": 0.75}}, "Si_O_Si_bridges": 47, "oxygens_on_one_Si": 2, "O_O_bonds": 0}, "structure_from_the_learned_potentials": {"cell_angstrom": [10.5, 10.5, 29.0], "elements": "O O O Si O Si O Si O O O Si Si O Si O Si O O Si O O O Si Si O O O Si Si O Si O Si O Si O Si O Si O O Si O Si O O O O Si O O O O O O O O O O Si O Si O Si O O O O O Si O O O O O Hf O Hf Hf Hf Hf O O O O Hf O O Hf O O Hf O O Hf O O Hf O O O Hf O O O O Hf O Hf Hf O O O Hf O Hf O Hf O Hf O O Hf O O O O O O O O O O Hf Hf O Hf O Hf O O Hf O O O Tl O O Tl Tl O Tl Tl Ti Ti Tl O O", "tags": "000101100101110000010110110111000110101010011011010010101100001101010001111121112211212122222212221121112121221222111212111222212112112122122112111111111111111", "positions_angstrom": [[5.747, 2.725, 7.6], [1.735, 3.892, 5.632], [0.318, 4.396, 7.778], [6.293, 3.036, 9.059], [6.294, 5.914, 7.46], [4.874, 3.699, 11.553], [3.323, 3.689, 12.058], [0.259, 4.372, 6.151], [9.318, 0.576, 5.37], [8.236, 5.416, 12.188], [5.131, 6.697, 5.364], [9.698, 8.63, 11.125], [0.672, 5.037, 9.202], [0.309, 1.724, 12.566], [8.843, 1.992, 6.03], [10.344, 5.91, 5.748], [7.461, 5.685, 8.562], [9.013, 8.357, 6.01], [1.593, 8.544, 7.734], [6.675, 8.864, 10.974], [6.5, 4.325, 5.409], [5.637, 8.85, 9.745], [9.827, 9.916, 12.09], [5.953, 2.95, 6.011], [1.596, 8.001, 9.231], [6.492, 7.607, 12.035], [3.918, 0.04, 8.597], [9.829, 5.333, 10.105], [9.784, 5.664, 11.698], [4.24, 8.952, 8.945], [9.634, 3.344, 5.54], [9.035, 6.769, 6.212], [1.346, 0.962, 8.402], [2.069, 4.736, 11.63], [5.679, 2.373, 12.143], [6.416, 5.857, 5.831], [0.365, 8.657, 10.027], [2.049, 9.017, 6.251], [6.779, 1.702, 9.847], [10.226, 0.905, 8.433], [7.028, 6.307, 9.98], [4.352, 7.884, 7.703], [3.193, 3.701, 6.36], [1.443, 6.428, 9.025], [6.85, 6.067, 11.578], [0.735, 9.336, 5.394], [3.008, 8.454, 9.893], [5.673, 5.051, 12.023], [9.304, 1.963, 7.599], [6.773, 1.362, 11.437], [8.743, 6.346, 7.784], [9.842, 10.011, 7.706], [0.503, 4.816, 12.401], [4.4, 3.028, 5.447], [8.219, 8.756, 10.457], [3.531, 5.275, 6.841], [5.059, 3.647, 9.939], [1.635, 4.14, 10.153], [7.236, 1.981, 5.695], [2.794, 10.474, 6.359], [9.833, 9.723, 6.106], [7.792, 6.409, 5.256], [9.735, 0.993, 11.632], [8.26, 1.608, 12.026], [3.943, 6.858, 6.467], [9.859, 1.056, 10.013], [7.516, 4.09, 8.879], [9.952, 7.27, 11.988], [2.828, 7.73, 5.654], [3.059, 2.506, 7.482], [2.815, 0.906, 7.712], [6.414, 10.298, 11.72], [3.892, 2.45, 18.162], [0.363, 1.961, 17.95], [7.451, 4.161, 18.625], [0.905, 7.255, 18.011], [0.475, 5.688, 23.313], [7.874, 9.558, 17.241], [9.355, 0.486, 17.338], [2.041, 9.314, 18.287], [2.226, 8.352, 22.208], [7.474, 5.689, 23.313], [5.565, 10.181, 15.497], [7.097, 1.848, 17.304], [7.476, 6.941, 21.73], [5.702, 8.435, 20.109], [9.224, 8.352, 22.211], [3.254, 0.238, 17.42], [7.473, 4.217, 21.925], [5.722, 3.101, 22.215], [0.474, 9.467, 21.926], [9.223, 4.541, 23.74], [7.476, 0.436, 23.319], [7.472, 1.69, 21.738], [2.211, 6.086, 15.33], [0.475, 0.435, 23.32], [5.729, 9.789, 23.741], [2.225, 4.538, 23.743], [2.29, 2.142, 16.666], [2.338, 0.056, 19.82], [7.477, 9.47, 21.922], [2.132, 8.077, 20.097], [7.565, 5.793, 19.626], [4.225, 5.061, 17.371], [5.72, 1.733, 23.692], [9.217, 2.954, 20.095], [2.223, 6.981, 23.681], [0.522, 3.472, 19.258], [5.724, 6.984, 23.683], [3.973, 5.688, 23.311], [5.248, 0.936, 16.88], [3.971, 4.215, 21.923], [9.222, 9.787, 23.744], [9.226, 1.731, 23.692], [2.433, 6.026, 17.269], [2.785, 5.653, 19.482], [4.151, 4.221, 19.188], [2.222, 1.728, 23.694], [7.437, 9.174, 19.13], [5.722, 4.543, 23.737], [4.106, 7.235, 19.662], [5.664, 0.338, 18.963], [1.556, 4.169, 17.588], [2.222, 3.098, 22.218], [0.474, 6.94, 21.728], [3.975, 6.941, 21.728], [2.227, 9.786, 23.738], [8.498, 0.478, 19.23], [9.227, 6.982, 23.685], [5.488, 5.673, 19.823], [2.358, 3.042, 20.089], [0.474, 1.688, 21.736], [0.315, 9.76, 17.497], [4.085, 2.183, 15.67], [9.222, 3.1, 22.217], [3.91, 1.131, 19.708], [3.972, 1.689, 21.736], [5.727, 8.352, 22.209], [7.382, 7.237, 18.407], [3.977, 0.436, 23.319], [3.979, 9.468, 21.925], [9.264, 8.18, 20.021], [7.402, 2.254, 19.333], [0.474, 4.215, 21.926], [1.627, 0.668, 15.313], [9.386, 1.312, 15.417], [4.46, 4.697, 14.915], [5.554, 2.855, 20.118], [9.954, 5.453, 19.512], [3.943, 0.379, 13.772], [2.325, 7.762, 13.438], [3.502, 7.849, 17.826], [6.773, 8.063, 15.649], [7.605, 3.074, 15.242], [0.423, 1.638, 14.455], [0.255, 7.075, 19.709], [10.454, 5.216, 15.242], [2.631, 6.191, 11.765], [1.188, 3.112, 15.134]]}, "structure_after_r2SCAN": {"cell_angstrom": [10.5, 10.5, 29.0], "elements": "O O O Si O Si O Si O O O Si Si O Si O Si O O Si O O O Si Si O O O Si Si O Si O Si O Si O Si O Si O O Si O Si O O O O Si O O O O O O O O O O Si O Si O Si O O O O O Si O O O O O Hf O Hf Hf Hf Hf O O O O Hf O O Hf O O Hf O O Hf O O Hf O O O Hf O O O O Hf O Hf Hf O O O Hf O Hf O Hf O Hf O O Hf O O O O O O O O O O Hf Hf O Hf O Hf O O Hf O O O Tl O O Tl Tl O Tl Tl Ti Ti Tl O O", "tags": "000101100101110000010110110111000110101010011011010010101100001101010001111121112211212122222212221121112121221222111212111222212112112122122112111111111111111", "positions_angstrom": [[5.747, 2.725, 7.6], [1.735, 3.892, 5.632], [0.318, 4.396, 7.778], [6.281, 3.046, 9.065], [6.294, 5.914, 7.46], [4.863, 3.746, 11.538], [3.316, 3.761, 12.056], [0.259, 4.372, 6.151], [9.318, 0.576, 5.37], [8.23, 5.44, 12.168], [5.131, 6.697, 5.364], [9.712, 8.685, 11.138], [0.666, 5.052, 9.197], [0.295, 1.868, 12.518], [8.843, 1.992, 6.03], [10.344, 5.91, 5.748], [7.461, 5.685, 8.562], [9.013, 8.357, 6.01], [1.593, 8.544, 7.734], [6.676, 8.912, 10.977], [6.5, 4.325, 5.409], [5.646, 8.87, 9.737], [9.887, 9.975, 12.088], [5.953, 2.95, 6.011], [1.596, 8.0, 9.233], [6.484, 7.64, 12.018], [3.918, 0.04, 8.597], [9.828, 5.38, 10.091], [9.775, 5.712, 11.684], [4.245, 8.955, 8.944], [9.634, 3.344, 5.54], [9.035, 6.769, 6.212], [1.346, 0.962, 8.402], [2.048, 4.78, 11.611], [5.666, 2.421, 12.124], [6.416, 5.857, 5.831], [0.363, 8.66, 10.018], [2.049, 9.017, 6.251], [6.747, 1.707, 9.845], [10.226, 0.905, 8.433], [7.04, 6.333, 9.967], [4.352, 7.884, 7.703], [3.193, 3.701, 6.36], [1.448, 6.431, 8.984], [6.854, 6.101, 11.564], [0.735, 9.336, 5.394], [3.015, 8.452, 9.887], [5.657, 5.103, 11.992], [9.304, 1.963, 7.599], [6.758, 1.39, 11.445], [8.743, 6.346, 7.784], [9.842, 10.011, 7.706], [0.494, 4.859, 12.379], [4.4, 3.028, 5.447], [8.224, 8.832, 10.481], [3.531, 5.275, 6.841], [5.047, 3.683, 9.924], [1.623, 4.152, 10.145], [7.236, 1.981, 5.695], [2.794, 10.474, 6.359], [9.833, 9.723, 6.106], [7.792, 6.409, 5.256], [9.744, 1.049, 11.634], [8.25, 1.618, 12.0], [3.943, 6.858, 6.467], [9.864, 1.073, 10.005], [7.516, 4.09, 8.879], [9.915, 7.314, 11.984], [2.828, 7.73, 5.654], [3.059, 2.506, 7.482], [2.815, 0.906, 7.712], [6.371, 10.331, 11.733], [3.884, 3.088, 18.084], [0.334, 2.643, 17.874], [7.464, 4.835, 18.536], [0.926, 7.888, 17.91], [0.476, 6.357, 23.226], [7.881, 10.216, 17.156], [9.357, 1.157, 17.246], [2.054, 9.973, 18.189], [2.228, 9.021, 22.121], [7.475, 6.358, 23.226], [5.544, 10.786, 15.466], [7.1, 2.526, 17.269], [7.477, 7.61, 21.642], [5.708, 9.081, 20.021], [9.226, 9.021, 22.124], [3.278, 0.866, 17.314], [7.474, 4.886, 21.838], [5.723, 3.77, 22.128], [0.475, 10.136, 21.838], [9.224, 5.21, 23.653], [7.477, 1.105, 23.232], [7.474, 2.359, 21.65], [2.317, 6.64, 15.218], [0.476, 1.104, 23.232], [5.73, 10.458, 23.654], [2.226, 5.208, 23.656], [2.255, 2.782, 16.568], [2.357, 0.704, 19.722], [7.478, 10.139, 21.835], [2.136, 8.731, 20.002], [7.563, 6.477, 19.586], [4.259, 5.697, 17.301], [5.721, 2.402, 23.605], [9.21, 3.627, 20.01], [2.224, 7.65, 23.594], [0.523, 4.14, 19.181], [5.726, 7.653, 23.596], [3.974, 6.357, 23.224], [5.254, 1.601, 16.791], [3.972, 4.884, 21.836], [9.224, 10.456, 23.656], [9.227, 2.4, 23.605], [2.47, 6.672, 17.168], [2.794, 6.308, 19.383], [4.144, 4.861, 19.115], [2.223, 2.398, 23.607], [7.436, 9.832, 19.036], [5.723, 5.212, 23.65], [4.112, 7.885, 19.577], [5.677, 0.991, 18.888], [1.566, 4.829, 17.509], [2.224, 3.767, 22.131], [0.475, 7.609, 21.641], [3.976, 7.61, 21.641], [2.228, 10.455, 23.652], [8.49, 1.125, 19.169], [9.228, 7.651, 23.598], [5.495, 6.317, 19.752], [2.362, 3.706, 20.004], [0.475, 2.357, 21.649], [0.303, 10.42, 17.469], [4.062, 2.823, 15.583], [9.224, 3.77, 22.13], [3.92, 1.784, 19.635], [3.973, 2.358, 21.649], [5.728, 9.021, 22.122], [7.39, 7.868, 18.321], [3.978, 1.105, 23.232], [3.98, 10.137, 21.838], [9.263, 8.838, 19.936], [7.406, 2.881, 19.296], [0.476, 4.884, 21.839], [1.566, 1.263, 15.312], [9.375, 1.925, 15.355], [4.511, 5.223, 14.867], [5.557, 3.514, 20.035], [9.944, 6.124, 19.432], [3.792, 0.805, 13.795], [3.171, 7.901, 13.153], [3.516, 8.485, 17.734], [6.817, 8.767, 15.52], [7.532, 4.626, 16.086], [0.369, 2.198, 14.391], [0.264, 7.743, 19.61], [10.56, 5.889, 15.087], [2.572, 6.254, 11.677], [1.176, 3.701, 15.037]]}, "run_times": ["melt and quench of 2 cells with the learned potential PET-MAD, 64 runs (159 atoms): 1,997 to 5,311 s each on 4 vCPUs (AMD EPYC, Intel Xeon).", "r²SCAN relaxation, 125 runs (159 atoms): 112 to 1,273 s each on 16 vCPUs (AMD EPYC, Intel Xeon).", "HSE06 single point, 4 runs (159 atoms): 459 to 720 s each on 16 vCPUs (AMD EPYC)."]}